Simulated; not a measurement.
{"formula": "SrTa2O6", "space_group": "C2/m", "property": "lattice thermal conductivity", "of": {"temperature_K": 300}, "method": {"name": "the phonons' Boltzmann equation with three-phonon, four-phonon and isotope scattering, and wave-like tunnelling between branches, on forces from r²SCAN", "program": "The DFT code, phono3py 4.13 and FourPhonon 1.3, with our own scripts for the force constants", "known_error": "In our test of r²SCAN near 300 K on 44 crystals that are bonded in three dimensions, it lay typically 13% above single crystals' measured values and 50% above polycrystals', and one in ten was off by a factor of 2."}, "notes": ["The crystal is taken as perfectly ordered, and any mixing of its elements on one kind of site, as in a solid solution, would usually lower the conductivity, and greatly if their masses differ widely.", "The conductivity is a mean over directions, for the perfect lattice as it is at 0 K, whether or not that survives to this temperature.", "The force constants were fitted to the forces in 158 randomly displaced supercells, with Born charges found by perturbation theory with r²SCAN.", "The strongest bonds set the cubic forces' share, which says little of a loosely held atom.", "The carriers' medians are weighted by the heat that each mode carries, and that of the free path needn't be the product of the other two. These medians follow whichever modes still carry the heat, so more scattering can raise them.", "The carriers' speed along a direction is only its part that way, and the figures that name no direction are of the mean.", "Branches are counted from the lowest at each wavevector.", "The phonons' mesh has 1,050 wavevectors, and a listed mode's share of the heat is that of all its equivalent wavevectors together. The modes nearest Γ also stand for the longer waves that the mesh misses, so their shares, and those of the lowest frequencies, depend on the mesh.", "Tunnelling between branches is in the conductivity, and is left out of the shares of the heat and of the medians.", "The grains' walls are taken to scatter every phonon. The values by axis within one grain have the bulk crystal's tunnelling.", "Wavevectors q are in the reciprocal axes of the conventional cell.", "The values leave out spin–orbit coupling.", "The remaining notes are on the crystal's structure and ground state.", "In a wide-gap oxide of Ti, V, Nb, Ta, Mo or W, the gap in r²SCAN is typically 0 to 15% below the measured edge of absorption, by our tests."], "structure": {"cell": {"a": 9.982, "b": 3.864, "c": 7.558, "beta": 114.86}, "sites": [["Sr", "2a", 0, 0, 0], ["Ta", "4i", 0.1762, 0, 0.6171], ["O", "4i", 0.0129, 0, 0.6752], ["O", "4i", 0.3005, 0, 0.4363], ["O", "4i", 0.3258, 0, 0.8604]], "relaxed_in": "r²SCAN", "starting_structure": "a calculated one from the Alexandria database"}, "values": {"conductivity_W_per_m_K": 7.2, "conductivity_by_axis_W_per_m_K": {"a": 6.1, "b": 11, "c": 4.2}, "principal_conductivities_W_per_m_K": [4.2, 6.6, 11], "isotopically_pure_conductivity_W_per_m_K": 7.2, "conductivity_in_100_nm_grains_W_per_m_K": 4.6, "conductivity_by_axis_within_one_100_nm_grain_W_per_m_K": {"a": 3.4, "b": 7.4, "c": 2.7}, "frequency_below_which_heat_is_carried_in_100_nm_grains_cm-1": {"50%": 80, "90%": 355}, "percent_of_heat_by_the_lowest_three_branches_in_100_nm_grains": 60, "lattice_thermal_diffusivity_mm2_per_s": 3.4, "isochoric_heat_capacity_MJ_per_m3_K": 2.15, "heat_carriers": {"median_free_path_nm": 36, "median_speed_km_per_s": 2.4, "median_lifetime_ps": 14, "percent_of_heat_capacity_that_carries_half_the_heat": 1.3}, "heat_carriers_along_the_best_direction": {"median_speed_km_per_s": 2.2, "median_lifetime_ps": 11, "percent_of_heat_capacity_that_carries_half_the_heat": 1.4}, "heat_carriers_along_the_worst_direction": {"median_speed_km_per_s": 1.6, "median_lifetime_ps": 15, "percent_of_heat_capacity_that_carries_half_the_heat": 0.63}, "frequency_below_which_heat_is_carried_cm-1": {"50%": 56, "90%": 238}, "percent_of_heat_by_frequency_cm-1": {"0 to 50": 44, "50 to 100": 30, "100 to 150": 11, "150 to 200": 5, "200 to 250": 2, "250 to 300": 1, "300 to 350": 2, "350 to 400": 1, "400 to 450": 1, "over 450": 5}, "percent_of_heat_by_branch": {"1": 26, "2": 25, "3": 22, "4": 3, "5": 3, "6": 3, "7 to 27": 17}, "modes_that_carry_the_most_heat": [{"branch": 1, "at": "q = (1/5, 0, −1/7)", "equivalent_wavevectors": 2, "frequency_cm-1": 18, "speed_km_per_s": 2.2, "lifetime_ps": 390, "percent_of_heat": 3.2}, {"branch": 1, "at": "q = (0, 1/15, 0)", "equivalent_wavevectors": 2, "frequency_cm-1": 13, "speed_km_per_s": 2.3, "lifetime_ps": 340, "percent_of_heat": 2.4}, {"branch": 3, "at": "q = (1/5, 1/15, −1/7)", "equivalent_wavevectors": 4, "frequency_cm-1": 45, "speed_km_per_s": 4.8, "lifetime_ps": 38, "percent_of_heat": 2.3}, {"branch": 2, "at": "q = (1/5, 0, 0)", "equivalent_wavevectors": 2, "frequency_cm-1": 22, "speed_km_per_s": 2.9, "lifetime_ps": 160, "percent_of_heat": 2.3}, {"branch": 2, "at": "q = (0, 1/15, 0)", "equivalent_wavevectors": 2, "frequency_cm-1": 18, "speed_km_per_s": 3.1, "lifetime_ps": 170, "percent_of_heat": 2.2}, {"branch": 3, "at": "q = (0, 1/15, 0)", "equivalent_wavevectors": 2, "frequency_cm-1": 35, "speed_km_per_s": 6.0, "lifetime_ps": 45, "percent_of_heat": 2.1}, {"branch": 3, "at": "q = (1/5, 1/15, 0)", "equivalent_wavevectors": 4, "frequency_cm-1": 51, "speed_km_per_s": 5.3, "lifetime_ps": 22, "percent_of_heat": 1.7}, {"branch": 1, "at": "q = (1/5, 1/15, −1/7)", "equivalent_wavevectors": 4, "frequency_cm-1": 25, "speed_km_per_s": 2.8, "lifetime_ps": 80, "percent_of_heat": 1.6}], "heat_capacity_weighted_anharmonic_linewidth_percent_of_frequency": 1.8, "cubic_forces_at_classical_thermal_displacements_percent_of_harmonic": 14, "four_phonon_percent_of_heat_carrying_phonons_scattering": 6, "tunnelling_percent_of_conductivity": 3}, "ground_state": {"method": "r²SCAN", "program": "dft", "energy_above_hull_meV_per_atom": 54, "magnetic_order": "none"}, "notes_on_the_results": {"notes": ["The direction of the lowest principal value lies 3° from c.", "The conductivity would be 6% higher without four-phonon scattering, and 1% lower in the relaxation-time approximation.", "Our own correction for the longest sound waves, which phono3py's mesh samples poorly, gives 12% of the conductivity.", "Tunnelling isn't calculated again for the mean values without four-phonon scattering, with one isotope of each element and in grains, but is held at 0.19 W/(m K).", "By the fitted force constants, the lowest optical mode at Γ is 106 cm⁻¹, moving the atoms mostly along b, with 75% of its kinetic energy on Sr and 20% on Ta; and the lowest mode of the waves that double the cell, at q = (0, 0, 1/2), is 48 cm⁻¹, moving the atoms mostly along b, with 86% of its kinetic energy on Ta and 14% on O.", "A separate calculation of its harmonic spectrum, by frozen waves, found no imaginary mode at its own wavevectors.", "The remaining notes are on the crystal's structure and ground state.", "The crystal lies 54 meV per atom above another structure of this formula, a measured one (COD 1534928) in space group Pnma."]}, "run_times": {"this_property": ["Drawing of randomly displaced supercells: 1 s on 4 vCPUs (Intel Xeon).", "r²SCAN single point, 160 runs: from 9 s (27 atoms, 2×2×2 k-mesh) to 28 s (45 atoms, 8 k-points) on 4 vCPUs (AMD EPYC), summing to 51 min.", "r²SCAN single point, 2 runs (45 atoms, 12 k-points): 16 to 21 s each on 16 vCPUs (Intel Xeon).", "r²SCAN DFPT permittivity and Born charges with their ground state (9 atoms, 72 k-points, further k-points of its own for the field's response): 8 s on 16 vCPUs (AMD EPYC).", "phono3py and FourPhonon, phonon Boltzmann transport with three-phonon scattering and randomly sampled four-phonon processes, after a fit of force constants to given forces (9 atoms, 1,050 three-phonon q-points): 5.4 min on 16 vCPUs (AMD EPYC).", "Together these used 5.1 vCPU-hours."]}}